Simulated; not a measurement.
{"formula": "In2CrSnBr6", "space_group": "P-1", "property": "band gap", "method": {"name": "HSE06, without phonons or spin–orbit coupling, but for the values that name the coupling", "program": "dft", "known_error": "In our tests on 44 magnetic insulators of 3d metals, HSE06 missed the measured gap, mostly an edge of absorption, by 0.7 eV on average, and was usually too wide."}, "notes": ["Those differ slightly, which adds to the error of any difference between the runs, and can by itself fail a check.", "The least direct gap is taken within one spin.", "HSE06's band edges were sought on its k-mesh, at points where the ground state's bands lie at or near their edges, and where its own levels pointed to a narrower gap. So a place that symmetry doesn't fix is usually taken from those bands, and is only rough.", "That is with the moments along c, and is only an estimate, since a magnet's band edges may be other states in the two methods.", "Coordinates of k are in the reciprocal axes of the conventional cell.", "The remaining notes are on the crystal's structure and ground state.", "r²SCAN+U+rVV10 can choose the wrong magnetic order, or give one to a crystal that really has none.", "With a U, an order of the d orbitals can distort a crystal far more than it really does."], "caution": "The crystal's structure or ground state is in some doubt; see the notes after the results.", "structure": {"cell": {"a": 7.195, "b": 7.678, "c": 12.608, "alpha": 98.82, "beta": 95.38, "gamma": 113.06}, "sites": [["In", "2i", 0.0959, 0.281, 0.4109], ["In", "2i", 0.3729, 0.7806, 0.1419], ["Cr", "1a", 0, 0, 0], ["Cr", "1f", 0.5, 0, 0.5], ["Sn", "2i", 0.332, 0.523, 0.7834], ["Br", "2i", 0.0666, 0.6544, 0.3226], ["Br", "2i", 0.2132, 0.0937, 0.1852], ["Br", "2i", 0.2127, 0.3356, 0.9674], ["Br", "2i", 0.2573, 0.8229, 0.8875], ["Br", "2i", 0.2971, 0.1238, 0.6165], ["Br", "2i", 0.3939, 0.6964, 0.5789]], "relaxed_in": "r²SCAN+U+rVV10 (U = 1 eV on Cr)", "starting_structure": "a calculated one from the Alexandria database"}, "values": {"band_gap_eV": 2.49, "gap_type": "indirect, but nearly direct", "valence_top_at": "near k = (0.17, 0.43, −0.17)", "conduction_bottom_at": "near k = (−0.28, 0.28, 0.28)", "least_direct_gap_eV": 2.52, "least_direct_gap_at": "near k = (−0.28, 0.28, 0.28)", "band_gap_with_spin_orbit_eV": 2.48, "sizes_of_the_largest_moments_within_atomic_spheres_μB": {"Cr": 3.54}}, "ground_state": {"method": "r²SCAN+U+rVV10", "program": "dft", "energy_above_hull_meV_per_atom": 52, "band_gap_eV": 1.43, "band_gap_with_spin_orbit_eV": 1.42, "magnetic_order": "ferromagnetic", "kind_of_order_is_decided_in_this_method": false}, "notes_on_the_results": {"notes": ["Both edges belong to the majority spin.", "The gap with spin–orbit coupling is HSE06's, less the 0.01 eV that the coupling takes from the gap in r²SCAN+U+rVV10 on this structure.", "The remaining notes are on the crystal's structure and ground state.", "The crystal's relaxation began in space group R-3 with 10 atoms in the primitive cell, and didn't keep that symmetry.", "The magnetic order is undecided, since the runs disagree on how the lowest states rank."]}, "run_times": {"this_property": ["HSE06 single point with band energies (20 atoms, 18 k-points, bands at 9 k-points, spin-polarised): 70 s on 32 vCPUs (Intel Xeon).", "PBEsol+U single point (20 atoms, 6 k-points, spin-polarised): 11 s on 4 vCPUs (Intel Xeon).", "PBEsol+U single point (20 atoms, 6 k-points, spin-polarised): 11 s on 16 vCPUs (Intel Xeon).", "PBEsol+U search for the lowest filling of the orbitals (20 atoms, 6 k-points, spin-polarised, light settings): 23 s on 4 vCPUs (Intel Xeon).", "HSE06 single point with band energies (20 atoms, 18 k-points, bands at 9 k-points, spin-polarised): 20 min on 32 vCPUs (Intel Xeon).", "Together these used 11 vCPU-hours."]}}